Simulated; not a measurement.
{"formula": "ScAuSi", "space_group": "P2_1/m", "property": "plasma frequency and Fermi velocity", "method": {"name": "r²SCAN", "program": "The DFT code and BoltzTraP2 26.3.1", "known_error": "In our tests on 28 metals, its plasma frequencies missed the measured ones by 13% in the median and were mostly too high, most of all in the magnets Fe and FeSn, at 1.7 and 2.6 times the measured."}, "notes": ["BoltzTraP2 interpolated the bands from 3616 irreducible k-points. The sums over the Fermi surface are at 300 K, without spin–orbit coupling. The plasma frequency is Drude's, unscreened. All electrons are taken to have one mean free path λ, which isn't calculated. Correlations that make electrons heavier are left out."], "caution": "Some of these results are doubtful; see the notes after them.", "structure": {"cell": {"a": 6.729, "b": 4.035, "c": 11.495, "beta": 90.5}, "sites": [["Sc", "2e", 0.0186, 0.25, 0.2074], ["Sc", "2e", 0.5237, 0.25, 0.1211], ["Sc", "2e", 0.6558, 0.25, 0.4193], ["Au", "2e", 0.0122, 0.25, 0.5934], ["Au", "2e", 0.1578, 0.25, 0.9568], ["Au", "2e", 0.6339, 0.25, 0.7085], ["Si", "2e", 0.2506, 0.25, 0.4146], ["Si", "2e", 0.2699, 0.25, 0.7503], ["Si", "2e", 0.7579, 0.25, 0.9179]], "relaxed_in": "r²SCAN", "starting_structure": "a calculated one from the Open Quantum Materials Database"}, "values": {"plasma_frequency_eV": 1.25, "rms_fermi_velocity_1e5_m_per_s": 2.71, "resistivity_times_mean_free_path_1e-16_ohm_m2": 90.9, "lowest_plasma_frequency_eV": 1.03, "highest_plasma_frequency_eV": 1.37, "resistivity_times_mean_free_path_along_best_axis_1e-16_ohm_m2": 78.9, "resistivity_times_mean_free_path_along_worst_axis_1e-16_ohm_m2": 119}, "ground_state": {"method": "r²SCAN", "program": "dft", "energy_above_hull_meV_per_atom": 12, "magnetic_order": "none"}, "notes_on_the_results": {"notes": ["The plasma frequency is 1.37 eV along b, 1.30 at 2° from [10−1] and 1.03 at 29° from the normal to the bc plane, with a root mean square of 1.25. On their own k-mesh, these sums have 0.14 states per eV and atom at the Fermi level.", "The resistivity times λ is 78.9 × 10⁻¹⁶ Ω m² along b, 84.0 at 2° from [10−1] and 119 at 27° from [101], with a harmonic mean of 90.9.", "In this method it has few carriers, whose number rests on a slight overlap of the bands, so these figures are only rough.", "The remaining notes are on the crystal's structure and ground state.", "The crystal lies 12 meV per atom above another structure of this formula, a measured one (COD 1510292) in space group P-6m2."]}, "run_times": {"this_property": ["r²SCAN single point with band energies, 12 runs (18 atoms, 144 k-points): from 29 s (bands at 72 k-points) to 3.0 min (bands at 1,205 k-points) on 16 vCPUs, summing to 14 min.", "BoltzTraP2, band interpolation and Boltzmann transport, 4 runs (18 atoms, 7 bands): from 2 s (72 irreducible k-points) to 7 s (1,342 irreducible k-points) on 4 vCPUs (Intel Xeon), summing to 14 s.", "BoltzTraP2, band interpolation and Boltzmann transport (18 atoms, 7 bands, 3,616 irreducible k-points): 26 s on 32 vCPUs (AMD EPYC).", "Together these used 4.1 vCPU-hours."]}}